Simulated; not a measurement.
{"formula": "K2LiTaO4", "space_group": "I-4", "property": "band gap", "method": {"name": "HSE06, without phonons or spin–orbit coupling, but for the values that name the coupling", "program": "dft"}, "notes": ["The change that spin–orbit coupling makes to the gap is from HSE06 made self-consistent with it."], "values": {"band_gap_eV": 5.93, "gap_type": "direct", "valence_top_at": "Γ", "conduction_bottom_at": "Γ", "least_direct_gap_eV": 5.93, "band_gap_with_spin_orbit_eV": 5.92, "least_direct_gap_with_spin_orbit_eV": 5.92}, "structure": {"cell": {"a": 5.805, "c": 7.73}, "sites": [["K", "2a", 0, 0, 0], ["K", "2c", 0, 0.5, 0.25], ["Li", "2b", 0, 0, 0.5], ["Ta", "2d", 0, 0.5, 0.75], ["O", "8g", 0.1386, 0.2728, 0.617]], "relaxed_in": "r²SCAN", "starting_structure": "a calculated one from the Alexandria database"}, "ground_state": {"method": "r²SCAN", "program": "dft", "energy_above_hull_meV_per_atom": 39, "band_gap_eV": 4.99, "band_gap_with_spin_orbit_eV": 4.98, "magnetic_order": "none"}, "notes_on_the_results": {"on_the_method": {"known_error": "In our tests on 35 oxides of early transition metals to which it gave over 4 eV, HSE06's gap was always wider than the measured one, mostly an edge of absorption, by 1.0 eV on average."}}, "run_times": {"this_property": ["HSE06 single point with band energies, 2 runs (8 atoms): 5 s (3×3×3 k-mesh, bands at 1 k-point) and 12 s (4×4×4 k-mesh, bands at 3 k-points) on 16 vCPUs (Intel Xeon).", "HSE06+SOC single point with band energies (8 atoms, 3×3×3 k-mesh, bands at 1 k-point): 33 s on 16 vCPUs (Intel Xeon).", "Together these used 13 vCPU-minutes."]}}